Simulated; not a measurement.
{"film": "amorphous Ga–Zn oxide (Ga:Zn = 1:2)", "defect": "an oxygen vacancy", "method": "Plane-wave PAW DFT in VASP 6.6.1, with the potentials In_d, Ga_d_GW, Zn, O and H, at 450 eV, in a periodic amorphous cell of about 72 metal atoms, made self-consistent at the one k-point (¼, ¼, ¼). Each run begins with a rough one in PBEsol, which in a charged cell gives a BRMIX warning, as it starts from neutral atoms. Every run is a single point at a structure that r²SCAN relaxed in our DFT code, in a cell that a learned potential had quenched. A defect's structure is a minimum from a search about one site. It needn't be the lowest there, nor its charge the stable one. The cell has one defect for about 100 O, and a uniform background cancels any charge. Its O are matched to the perfect film's by the least movement, which also names any vacant site, and a distance from the defect is from the nearest of that site and its H. r²SCAN and LAK are meta-GGAs, and HSE06 is a screened hybrid. A quadrupole coupling, as NMR sees it, is C_Q = eQV_zz/h, where V_zz is the largest principal value in size of the electric field gradient at the nucleus, with the atoms at rest and no spin. η is that tensor's asymmetry, from 0 to 1, and near 1 the sign of C_Q means little. Q is 2.85783 for ²H, −25.58 for ¹⁷O, 772 for ¹¹⁵In, 107 for ⁷¹Ga and 122 for ⁶⁷Zn, in mb (Pyykkö, Mol. Phys. 116, 1328, 2018), the last good to 8%. The cores are frozen, so their polarisation is left out. The atoms described are any H, any hydroxyl's O, the nearest metal to any H on metal and, where electrons are trapped, the nearby metal or pair of metals whose spheres gain most s electrons in r²SCAN. Beside an H, those must also match the metals that hold the electrons in our DFT code. If that leaves no O or no metal, the most changed one is added, which is that within 4 Å whose 1s level the defect moves most, up or down. In, Ga and Zn count as bonded to O within 2.65, 2.35 and 2.5 Å, and to H within 2.45, 2.2 and 2.25, and H to O within 1.3.", "film's_making": "The film is modelled by 7 cubic, periodic and stoichiometric cells of 156 atoms, with no surface and no hydrogen of their own. A learned potential cooled each from a melt, at 30 K/ps from 1,900 to 700 K, at no pressure. Most compositions were cooled more slowly, but those like this one then tend to crystallise. 1 more of this film's cells was dropped for beginning to crystallise. r²SCAN relaxed the cells to zero pressure, though a cube keeps a shear stress of about 1 GPa, and aged them: it put a vacancy (neutral, and +2) or a proton at each O, or a hydride beside each metal atom, relaxed, undid that and relaxed again, and kept any form that was over 0.04 eV lower with no O–O or metal–metal bond. A wider search can still find lower ones. A sputtered or ALD film isn't made so, and its structure may differ.", "known_errors": "Against PySCF's r²SCAN with all electrons in 11 small molecules, the gradients at In, Ga and Zn were on average 10 to 12% too small with the usual potentials, and 2 to 4% with semicore ones, which free the next s and p shells. With either they were about 4% too small at O, and 3% too large at H. In four cells of amorphous InGaZnO₄, semicore potentials raised In's by 10%, Ga's by 9% and Zn's by 4%. No value here is corrected for that. In five defects' cells with the usual potentials, a cutoff of 600 eV or four k-points moved an element's in r²SCAN by under 1% on average. No larger cell was tried, and no second code has repeated a film.", "lab_check": "Against seven measured couplings of Zn, Ga and O in crystalline oxides and hydroxides, r²SCAN's median miss was 20%, which misses our bar of 15%, LAK's 20% and HSE06's 18%. r²SCAN's were 20 to 26% too small at three Ga, 43% at the one Zn, and up to 17% too large at three O. With semicore potentials, which we tried afterwards, its median miss was 18%. We found none at In or H, or in a film.", "series": "Quadrupole couplings: oxygen vacancies in amorphous Ga–Zn oxide (Ga:Zn = 1:2)", "cell": {"name": "cell 4, site 152", "atoms_with_no_defect": "Ga24 Zn48 O84", "side_Å": 12.56, "film's_density_g/cm³": 5.14}, "charge": "+2", "metals_about_the_vacant_site_in_the_perfect_film": "GaZn3", "atoms_within_4_Å_of_the_defect_or_described_below,_by_their_numbers_in_this_cell,_xyz_in_Å": "the vacant site: 0.00 0.00 0.00; Zn 24: 1.76 1.00 -1.16; O 134: -2.06 -0.18 -1.83; Zn 43: -0.99 -1.78 -1.90; O 95: 2.84 -0.45 0.20; O 118: 0.34 1.65 -2.42; O 141: 2.32 2.23 0.31; Zn 68: -3.25 -0.25 -0.32; O 81: 1.07 -3.10 0.20; Zn 38: -1.77 1.77 -2.18; O 83: -0.15 2.62 2.13; O 129: -1.62 2.93 -0.66; O 126: 1.17 -1.26 3.00; O 98: 0.27 -1.35 -3.23; O 127: -3.03 -1.57 0.91; Zn 33: 2.72 -1.20 2.00; Ga 22: -1.70 3.04 1.17; Zn 52: 0.43 -2.91 2.22; Ga 2: 0.15 0.43 -3.82; O 152: -1.65 -3.31 -1.08; Ga 21: 3.63 1.11 0.82; O 139: 3.05 0.34 -2.46; O 110: -2.53 1.88 2.37", "about_this_form": ["The film doesn't go back once this defect is undone, so its changes include a lasting rearrangement."], "nuclei": [{"nucleus": "¹⁷O of atom 129", "is": "the most changed O within 4 Å", "neighbours_(and_how_many_O_each_metal_has)": "Ga at 1.84 Å (4 O), Zn at 1.91 Å (3 O), Zn at 1.92 Å (4 O)", "from_the_defect_Å": 3.41, "in_the_perfect_film": "Ga at 1.82 Å (4 O), Zn at 1.94 Å (4 O), Zn at 1.96 Å (4 O)", "moved_from_there_Å": 0.54, "in_the_perfect_film_in_r²SCAN": {"C_Q_MHz": 4.85, "η": 0.72}, "C_Q_MHz": {"r²SCAN": 5.19, "LAK": 4.85, "HSE06": 5.34}, "η": {"r²SCAN": 0.29, "LAK": 0.27, "HSE06": 0.32}}, {"nucleus": "⁶⁷Zn of atom 52", "is": "the most changed metal within 4 Å", "neighbours": "O at 1.91, 1.97, 2.00 and 2.13 Å; nearest metal Zn at 2.86 Å", "from_the_defect_Å": 3.69, "in_the_perfect_film": "O at 1.88, 1.91 and 1.95 Å; nearest metal Zn at 2.81 Å", "moved_from_there_Å": 0.65, "in_the_perfect_film_in_r²SCAN": {"C_Q_MHz": 52.3, "η": 0.31}, "C_Q_MHz": {"r²SCAN": 24.4, "LAK": 24.9, "HSE06": 25.0}, "η": {"r²SCAN": 0.26, "LAK": 0.26, "HSE06": 0.26}}], "other_atoms_within_4_Å": {"columns": "the atom (and its neighbours), its distance from the defect in Å, C_Q in MHz in the perfect film in r²SCAN, the same here in r²SCAN, LAK and HSE06, and η here in r²SCAN", "rows": ["Zn 24 (4 O, was 5 O) 2.33 17.6 33.4 34.0 33.7 0.29", "O 134 (Zn4) 2.76 -1.71 2.10 1.93 2.19 0.54", "Zn 43 (3 O, was 4 O) 2.79 -14.4 52.1 52.9 53.0 0.44", "O 95 (GaZn3) 2.89 4.49 2.54 2.30 2.69 0.87", "O 118 (GaZn3) 2.95 -1.55 -1.79 -1.72 -1.86 0.59", "O 141 (GaZn3) 3.23 3.77 2.64 2.46 2.75 0.51", "Zn 68 (3 O) 3.28 53.3 55.5 56.4 56.1 0.37", "O 81 (Ga2Zn) 3.29 4.91 4.30 4.09 4.39 0.82", "Zn 38 (4 O) 3.32 -17.2 21.4 21.9 21.6 0.68", "O 83 (Ga2Zn) 3.38 3.84 4.88 4.54 5.05 0.44", "O 126 (Zn3) 3.46 5.09 5.06 4.58 5.24 0.58", "O 98 (GaZn3) 3.51 2.91 2.92 2.84 2.98 0.43", "O 127 (Zn3) 3.53 5.18 5.72 5.29 5.90 0.48", "Zn 33 (4 O) 3.58 -25.6 36.8 37.3 37.4 0.66", "Ga 22 (4 O) 3.68 24.6 -20.9 -20.8 -21.8 0.51", "Ga 2 (4 O) 3.84 15.1 12.5 12.6 12.9 0.85", "O 152 (GaZn2) 3.85 4.92 5.29 4.89 5.49 0.14", "Ga 21 (4 O) 3.89 16.4 17.9 17.8 18.6 0.67", "O 139 (Zn4) 3.93 3.85 3.83 3.68 3.90 0.48", "O 110 (Ga2Zn) 3.94 5.36 4.67 4.38 4.81 0.58"]}, "run_times": ["r²SCAN ground state, with core levels and field gradients, in VASP, 2 runs (155 to 156 atoms): 521 to 619 s each on 16 vCPUs (AMD EPYC, Intel Xeon).", "LAK ground state, with core levels and field gradients, in VASP (155 atoms): 886 s on 16 vCPUs (AMD EPYC).", "HSE06 ground state, with core levels and field gradients, in VASP (155 atoms): 2,024 s on 16 vCPUs (Intel Xeon)."]}